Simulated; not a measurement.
{"formula": "CuAmSe2", "space_group": "P3m1", "property": "relaxed structure and formation energy", "method": {"name": "r²SCAN", "program": "dft", "known_error": "On compounds of Pa to Cm in our tests, with or without rVV10, it missed over 50 measured formation enthalpies by 0.07 to 0.08 eV per atom and 147 volumes by 2.2% on average."}, "notes": ["DFT took every step of the relaxation. No distortion of lower symmetry was looked for, except any that an order of spins or orbitals brings, so the crystal may be unstable against one.", "The values with spin–orbit coupling rest on a further run, with no atom moved and the spins started along c. All the others leave it out. With Pa to Cm we haven't tested the coupling's effect on the formation energy against measurement, and it can differ much between functionals and between programs.", "The hull is built from a list of measured and predicted phases of these elements, in the same method. Most of those were relaxed by a learned potential and then loosely by DFT, which in a few left the potential's cell as it was.", "In our tests the cohesive energies of 22 transition metals missed by 0.4 eV per atom on average, and a compound carries its elements' errors in proportion.", "In our tests the cohesive energies of Th to Cm missed by up to 1 eV per atom.", "The density takes Am's mass number as 243.", "The states at the Fermi level are averaged over about 0.1 eV.", "A label such as Se1 counts that element's sites, in the structure's order.", "Nearly all the compounds of Am from which the hull is built are copies of like elements' compounds, so a missing competing phase is likelier than usual.", "A partly filled 5f shell has several states in r²SCAN, and a calculation can end in one that is up to 0.1 eV per atom above the lowest, with another gap and another ranking of the magnetic orders. In our tests against measurement, r²SCAN bound trivalent americium too weakly, by about 0.8 eV for each Am atom, and tetravalent by 0.4. So it can make americium divalent where it really isn't.", "The moments on americium are the spins alone, without the orbital moment. In trivalent americium, the usual kind, the orbital moment cancels the spin, so americium may really have no moment.", "Americium has no stable isotope, so this crystal is radioactive.", "r²SCAN puts the filled 5f levels of americium too high and the empty ones too low, which can close a gap, and then makes its magnetic order unreliable.", "r²SCAN can give a metal moments that are too large, or that the real one lacks, and can choose the wrong order."], "values": {"formation_energy_eV_per_atom": -1.181, "energy_above_hull_meV_per_atom": 50, "cohesive_energy_eV_per_atom": 3.99, "band_gap_eV": 0.0, "states_at_fermi_level_per_eV_per_atom": 0.72, "unenhanced_sommerfeld_coefficient_mJ_per_K2_per_mol_of_atoms": 1.69, "density_g_per_cm3": 8.04, "volume_Å3_per_atom": 23.97, "magnetic_order": "ferromagnetic", "kind_of_order_is_decided_in_this_method": true, "net_moment_μB_per_formula_unit": 6.0, "formation_energy_with_spin_orbit_eV_per_atom": -1.21, "band_gap_with_spin_orbit_eV": 0.0, "states_at_fermi_level_with_spin_orbit_per_eV_per_atom": 0.72, "dimensions_of_bonding": 3, "is_polar": true, "nearest_neighbours_Å": {"Cu–Se": 2.39, "Am–Se": 2.86}, "neighbours": {"Cu": "4 Se (1 at 2.39 and 3 at 2.49 Å) [CuSe₄ tetrahedron]", "Am": "6 Se (3 at 2.86 and 3 at 2.98 Å) [AmSe₆ octahedron]", "Se1": "1 Cu at 2.39 Å and 3 Am at 2.86 Å", "Se2": "3 Cu at 2.49 Å and 3 Am at 2.98 Å"}, "shortest_distances_of_other_pairs_Å": {"Cu–Am": 3.45}, "lowest_mixture_of_other_formulas": [{"formula": "Am3Se4", "space_group": "I-43d", "share_of_atoms": 0.583, "formation_energy_eV_per_atom": -1.972, "structure_is_by_analogy": true}, {"formula": "Cu3Se2", "space_group": "P-42_1m", "share_of_atoms": 0.417, "formation_energy_eV_per_atom": -0.191, "structure_is_from": "the Materials Project"}], "energy_above_that_mixture_meV_per_atom": 50}, "structure": {"cell": {"a": 4.139, "c": 6.463}, "sites": [["Cu", "1a", 0, 0, 0], ["Am", "1b", "1/3", "2/3", 0.386], ["Se", "1a", 0, 0, 0.6297], ["Se", "1c", "2/3", "1/3", 0.1103]], "relaxed_in": "r²SCAN", "before_relaxation": {"source": "a guess, made by putting other elements into another crystal's structure, with its cell estimated from like compounds, by learned potentials and a fit to DFT's volumes", "space_group": "P3m1", "cell": {"a": 4.15, "c": 6.521}, "sites": [["Cu", "1a", 0, 0, 0], ["Am", "1b", "1/3", "2/3", 0.3956], ["Se", "1a", 0, 0, 0.6378], ["Se", "1c", "2/3", "1/3", 0.1146]]}}, "notes_on_the_results": {"notes": ["Through its 4 Se, Cu shares edges with 3 Am, and corners with 6 Cu (Cu–Se–Cu 112°) and 6 Am. Through its 6 Se, Am shares edges with 3 Cu and 6 Am, and corners with 6 Cu.", "The formation energy is relative to fcc Cu, distorted double hcp Am (antiferromagnetic in r²SCAN, unlike the real metal) and trigonal Se.", "Another structure of this formula, one built by analogy with a form of CuNpSe₂, in space group P2_1/c, lies 39 meV per atom below the crystal. That structure has a formation energy of −1.219 eV per atom and 22.2 Å³ per atom, and is listed with 16 atoms in its primitive cell. On its own mesh of k-points, that structure's gap is zero in r²SCAN (a full calculation may find another magnetic order, and a gap that differs by about 1 eV).", "The relaxed crystal is itself among the listed phases, one built by analogy with a form of TbCuSe₂."]}, "run_times": {"relaxation_and_ground_state": ["r²SCAN single point, 10 runs (spin-polarised): from 21 s (4 atoms, 144 k-points, light settings) to 55 s (4 atoms, 576 k-points, light settings) on 4 vCPUs (Intel Xeon), summing to 6.5 min.", "r²SCAN single point, 6 runs (spin-polarised): from 35 s (8 atoms, 288 k-points, light settings) to 2.1 min (16 atoms, 144 k-points, light settings) on 16 vCPUs (Intel Xeon), summing to 7.2 min.", "r²SCAN relaxation (4 atoms, 450 k-points, spin-polarised, 8 steps): 4.4 min on 4 vCPUs (Intel Xeon).", "r²SCAN relaxation, 2 runs (4 atoms, spin-polarised, 4 steps): 3.0 min (2,816 k-points) and 4.5 min (3,072 k-points) on 16 vCPUs (Intel Xeon).", "r²SCAN single point with band energies, 2 runs (4 atoms, 3,072 k-points, spin-polarised): 88 s (bands at 258 k-points) and 2.3 min (bands at 3 k-points) on 16 vCPUs (Intel Xeon).", "r²SCAN single point with density of states (4 atoms, 1,728 k-points, spin-polarised): 64 s on 16 vCPUs (Intel Xeon).", "r²SCAN+SOC single point with density of states (4 atoms, 1,728 k-points): 4.2 min on 16 vCPUs (Intel Xeon).", "Together these used 7.1 vCPU-hours."]}}